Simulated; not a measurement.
{"formula": "FeIn2Te4", "space_group": "I-4", "property": "magnetic ground state among collinear orders", "method": {"name": "r²SCAN+rVV10", "program": "dft", "known_error": "On insulators without a U in our tests, it told rightly whether a magnet has a net moment or is an antiferromagnet in 124 of 135, missed measured ordered moments by 0.4 μB on average, and gave an order to 9 of 22 that really have none. Its competing phases and elements may have used any of our builds. Put on one zero, their energies agreed within 0.13 meV per atom in nine of ten, but about one magnetic run in fifty ended in another state."}, "notes": ["The moments are spins alone, and a site's is that within a sphere whose radius is about 0.4 of its atom's shortest bond.", "The values with spin–orbit coupling rest on a further run, with no atom moved and the spins started along c. All the others leave it out.", "Without a U, the gap in r²SCAN+rVV10 of a compound with moments on an open d shell can be several times too narrow."], "caution": "Some of these results are doubtful; see the notes after them.", "structure": {"cell": {"a": 6.185, "c": 12.226}, "sites": [["Fe", "2a", 0, 0, 0], ["In", "2b", 0, 0, 0.5], ["In", "2c", 0, 0.5, 0.25], ["Te", "8g", 0.2124, 0.2625, 0.8688]], "relaxed_in": "r²SCAN+rVV10", "starting_structure": "a calculated one from the Alexandria database"}, "values": {"magnetic_order": "antiferromagnetic", "kind_of_order_is_decided_in_this_method": true, "net_moment_μB_per_formula_unit": 0.0, "site_moments_μB": {"Fe": [3.33, -3.33]}, "with_spin_orbit": {"sizes_of_spin_moments_μB": {"Fe": 3.33}}, "without_it_on_the_same_k_points": {"sizes_of_spin_moments_μB": {"Fe": 3.33}}, "list_of_orders": [{"order": "the ground state's order (spins opposed in half of the Fe–Fe pairs at 6.21 Å and half at 7.49 Å)", "energy_meV_per_magnetic_atom": -16.2}, {"order": "spins opposed in all of the Fe–Fe pairs at 6.21 Å and half at 7.49 Å", "energy_meV_per_magnetic_atom": -14.3}, {"order": "spins opposed in none of the Fe–Fe pairs at 6.21 Å and all at 7.49 Å", "energy_meV_per_magnetic_atom": -10.9}, {"order": "parallel spins", "energy_meV_per_magnetic_atom": 0}]}, "ground_state": {"method": "r²SCAN+rVV10", "program": "dft", "energy_above_hull_meV_per_atom": 34}, "notes_on_the_results": {"notes": ["By their coarse meshes of k-points, the list's energies can be several meV off.", "Another structure of this formula, one built by analogy with a form of MnIn₂Te₄, in space group I-42m, lies 6 meV per atom below the crystal.", "Spins are opposed in half of the Fe–Fe pairs at 6.18 Å and in half at 7.52 Å. The spins form alternating (101) layers, 5.5 Å apart. With its spins parallel, the net moment is 4.00 μB per formula unit, which counts the spin outside the spheres too.", "This is the lowest state found from five collinear starts. The list's distances and energies, per Fe, are from rougher runs with fewer k-points, on the structure relaxed from parallel spins. With the two compared states relaxed and with the full k-points, this state lies 18.1 meV per Fe below parallel spins. The list leaves out the state without moments, which lies at +2262.", "In its magnetic order, a distortion strains the crystal by up to 0.6% and shifts atoms by up to 0.02 Å, which is averaged out in the structure that is given."]}}